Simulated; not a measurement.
{"formula": "Ba3SeS2", "space_group": "P-3m1", "property": "electronic permittivity and Born charges", "method": {"name": "HSE06 perturbation theory, with the ions held, on the structure from r²SCAN+rVV10", "program": "dft", "known_error": "In our tests of HSE06 on 19 crystals without moments, the electronic permittivity was typically 2% from the measured one, and at worst 35% too low."}, "notes": ["The indices and the reflectance, at normal incidence, hold well below the gap and above the vibrations, and the polarisability is by Clausius and Mossotti's relation. A single permittivity is a mean over directions, and the single index and the reflectance follow from the mean electronic permittivity. The principal indices are listed lowest first, and the birefringence is their spread.", "Tensors have x along a and y in the plane of a and b, and a Born tensor is that of the atom at its site's listed position, with a row for each direction of the field. An element's sites are numbered in the structure's order.", "The structure's stability wasn't tested in HSE06.", "The remaining notes are on the crystal's structure and ground state.", "The gap in r²SCAN+rVV10 is typically 20 to 30% too narrow, by our tests."], "caution": "Some of these results are doubtful; see the notes after them.", "structure": {"cell": {"a": 4.569, "c": 11.198}, "sites": [["Ba", "1a", 0, 0, 0], ["Ba", "2d", "1/3", "2/3", 0.3261], ["Se", "1b", 0, 0, 0.5], ["S", "2d", "1/3", "2/3", 0.8369]], "relaxed_in": "r²SCAN+rVV10", "starting_structure": "a calculated one from the Open Quantum Materials Database"}, "values": {"electronic_permittivity": 4.42, "refractive_index": 2.1, "principal_refractive_indices": [2.102, 2.104, 2.104], "birefringence": 0.002, "reflectance_below_the_gap": 0.126, "electronic_polarisability_Å3_per_formula_unit": 25.8, "electronic_permittivity_tensor": [[4.43, 0, 0], [0, 4.43, 0], [0, 0, 4.42]], "born_charges_e": [{"site": "Ba1", "mean": 2.59, "tensor": [[2.57, 0, 0], [0, 2.57, 0], [0, 0, 2.62]]}, {"site": "Ba2", "mean": 2.53, "tensor": [[2.54, 0, 0], [0, 2.54, 0], [0, 0, 2.52]]}, {"site": "Se", "mean": -2.46, "tensor": [[-2.47, 0, 0], [0, -2.47, 0], [0, 0, -2.43]]}, {"site": "S", "mean": -2.6, "tensor": [[-2.59, 0, 0], [0, -2.59, 0], [0, 0, -2.62]]}]}, "ground_state": {"method": "r²SCAN+rVV10", "program": "dft", "energy_above_hull_meV_per_atom": 4, "magnetic_order": "none"}, "notes_on_the_results": {"notes": ["Those differ slightly, which adds to the error of any difference between the runs, and can by itself fail a check.", "The field's k-mesh was a little too coarse. So HSE06's response is corrected by two thirds of the change that r²SCAN shows from that mesh to a converged one, since HSE06's electronic permittivity changed by about that share in our tests. Uncorrected, the mean electronic permittivity is 4.38."]}, "run_times": {"this_property": ["HSE06 single point (6 atoms, 36 k-points): 8 s on 16 vCPUs (Intel Xeon).", "HSE06 DFPT permittivity and Born charges with their ground state (6 atoms, 36 k-points): 2.7 min on 16 vCPUs (AMD EPYC).", "r²SCAN DFPT permittivity and Born charges with their ground state (6 atoms, 36 k-points): 50 s on 4 vCPUs (Intel Xeon).", "r²SCAN DFPT permittivity and Born charges with their ground state (6 atoms, 72 k-points, further k-points of its own for the field's response): 28 s on 4 vCPUs (AMD EPYC).", "Together these used 51 vCPU-minutes."]}}